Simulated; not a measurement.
{"formula": "NdRh2Ge2", "space_group": "I4/mmm", "property": "surface energy and work function", "of": {"face": "(0 0 1)", "terminations": ["Nd, with Ge at 1.31 Å beneath it as cut", "Ge, with 2 Rh at 1.31 Å beneath it as cut"]}, "method": {"name": "r²SCAN on a slab", "program": "our DFT code", "known_error": "In our r²SCAN tests, work functions were 0.2 eV too low on average and up to 0.7 (37 faces of 16 crystals), and five elements' mean surface energies within 21% of measurement; compounds' are untested."}, "notes": ["The surface stress is rough: in our test on one face of a metal, it went from 0.8 to 1.9 N/m with the mesh and the thickness.", "The cut breaks 23.2 Nd–Ge (3.22 Å), 23.2 Nd–Rh (3.34 Å) and 5.8 Ge–Ge (2.62 Å) bonds per nm², for the two new faces together.", "The slab's two sides differ, so its energy and stress are their means, and any pair of numbers is in the order of the terminations.", "The slab is bare and stoichiometric. A learned potential (PET-OMat) chose its cut and starting positions, from which r²SCAN relaxed it, with its middle held. A reconstruction may have been missed, and no other thickness was tried.", "The remaining notes are on the crystal's structure and ground state.", "Nd is calculated as trivalent, with its 4f electrons held in the core, so their moment and levels are left out. Its PAW file is pslibrary's, regenerated with an added f projector that was set by agreement with VASP."], "caution": "The crystal's structure or ground state is in some doubt; see the notes after the results.", "values": {"mean_surface_energy_J_per_m2": 1.25, "work_function_eV": [2.57, 4.6], "mean_tensile_surface_stress_averaged_over_directions_N_per_m": 0.1, "outer_atoms_move_out_from_slab_middle_A": [{"Nd": -0.36}, {"Ge": -0.13}]}, "structure": {"cell": {"a": 4.153, "c": 10.475}, "sites": [["Nd", "2a", 0, 0, 0], ["Rh", "4d", 0, 0.5, 0.25], ["Ge", "4e", 0, 0, 0.375]], "relaxed_in": "r²SCAN", "starting_structure": "a measured one from the Crystallography Open Database", "slab": {"atoms": 15, "thickness_A": 15.7, "surface_cell": {"a": 4.15, "b": 4.15, "gamma": 90.0}}}, "ground_state": {"method": "r²SCAN", "program": "our DFT code", "energy_above_hull_meV_per_atom": 0, "magnetic_order_without_4f_moments": "none"}, "notes_on_the_results": {"notes": ["Another cut of this face gives 1.3 J/m².", "The remaining notes are on the crystal's structure and ground state.", "Learned potentials relaxed some other structures of this formula and put them higher, and DFT didn't calculate them, so one may still be lower."]}, "run_times": {"this_property": ["The learned potential PET-OMat, first guess at the structure, which DFT may not use (5 atoms): 6 s on 4 vCPUs (AMD EPYC).", "The learned potential PET-OMat, screening and relaxations of candidate slabs, 3 runs (at most 112 atoms): from 23 s (1 face) to 95 s (13 faces) on 16 vCPUs, summing to 2.5 min.", "Our DFT code, r²SCAN relaxation in a fixed cell, 5 runs (cell with vacuum): from 16 s (15 atoms, 81 k-points, 5 steps) to 85 s (40 atoms, 36 k-points, 6 steps) on 16 vCPUs (AMD EPYC), summing to 4.9 min.", "Our DFT code, r²SCAN single point, 4 runs: from 59 s (5 atoms, 2,548 k-points) to 1.7 min (15 atoms, 196 k-points, cell with vacuum) on 4 vCPUs (Intel Xeon), summing to 5.6 min.", "Our DFT code, r²SCAN single point, 6 runs: from 22 s (10 atoms, 1,300 k-points) to 93 s (40 atoms, 70 k-points, cell with vacuum) on 16 vCPUs, summing to 5.9 min.", "Together these used 3.9 vCPU-hours.", "These runs were for 5 cuts of its faces together."]}}